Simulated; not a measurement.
{"series": "The ions of As(tBu)X2, in the gas", "what_changes": "the ligand X", "about": "These values are gathered from the members' own records, and the series may have further members that aren't given here. A pair of members is compared in the methods that have both. The methods disagree on it if two put it in opposite orders, each by more than any stated margin, and it's otherwise too close to tell if one is within that margin. Signs are counted likewise. A percentage is null where the mean size is within the margin. Agreement between methods doesn't show that they're right.", "quantities": [{"quantity": "the vertical ionisation energy, in eV", "methods_and_checks": ["Single points in PySCF, in a triple-zeta basis with diffuse functions (quadruple zeta for CCSD(T)), on ωB97X-D3(BJ) structures, with a shared spin–orbit shift and, unless the value is vertical, zero-point energy. A member may never have been made. The check that follows covers only the members that are marked as within it. On 58 measured vertical ionisation energies of main-group molecules (all closed-shell, and mostly halides, hydrides and organics), ωB97M-V is off by a mean of 0.14 eV (1.3%), which passes the limit of 3% that was set beforehand, as do its trends."], "members": [{"member": "AsH2(tBu) (X = H)", "note": "It's within the check.", "ωB97M-V": 9.07, "PBE0-D3(BJ)": 8.96, "r²SCAN-D4": 8.92, "B2GP-PLYP-D3(BJ)": 9.05, "CCSD(T)": 9.17}, {"member": "AsMe2(tBu) (X = Me)", "note": "It's within the check.", "ωB97M-V": 8.24, "PBE0-D3(BJ)": 8.12, "r²SCAN-D4": 8.1, "B2GP-PLYP-D3(BJ)": 8.22, "CCSD(T)": 8.33}, {"member": "As(tBu)Cl2 (X = Cl)", "note": "It's within the check.", "ωB97M-V": 9.31, "PBE0-D3(BJ)": 9.13, "r²SCAN-D4": 9.0, "B2GP-PLYP-D3(BJ)": 9.27, "CCSD(T)": 9.4}], "agreement": {"margin": 0.05, "all methods": {"on_each_member's_sign": {"agree": 3, "disagree": 0}, "on_each_pair's_order": {"agree": 3, "disagree": 0}}, "PBE0-D3(BJ) against ωB97M-V": {"on_each_member's_sign": {"agree": 3, "disagree": 0}, "on_each_pair's_order": {"agree": 3, "disagree": 0}, "mean_difference": -0.137, "mean_absolute_difference_as_percent_of_the_mean_size": 1.5, "mean_absolute_difference_in_changes_between_members_as_percent_of_their_mean_size": 6.5}, "r²SCAN-D4 against ωB97M-V": {"on_each_member's_sign": {"agree": 3, "disagree": 0}, "on_each_pair's_order": {"agree": 3, "disagree": 0}, "mean_difference": -0.2, "mean_absolute_difference_as_percent_of_the_mean_size": 2.3, "mean_absolute_difference_in_changes_between_members_as_percent_of_their_mean_size": 15.9}, "B2GP-PLYP-D3(BJ) against ωB97M-V": {"on_each_member's_sign": {"agree": 3, "disagree": 0}, "on_each_pair's_order": {"agree": 3, "disagree": 0}, "mean_difference": -0.0267, "mean_absolute_difference_as_percent_of_the_mean_size": 0.3, "mean_absolute_difference_in_changes_between_members_as_percent_of_their_mean_size": 1.9}, "CCSD(T) against ωB97M-V": {"on_each_member's_sign": {"agree": 3, "disagree": 0}, "on_each_pair's_order": {"agree": 3, "disagree": 0}, "mean_difference": 0.0933, "mean_absolute_difference_as_percent_of_the_mean_size": 1.1, "mean_absolute_difference_in_changes_between_members_as_percent_of_their_mean_size": 0.9}}}, {"quantity": "the adiabatic ionisation energy, in eV", "methods_and_checks": ["Single points in PySCF, in a triple-zeta basis with diffuse functions (quadruple zeta for CCSD(T)), on ωB97X-D3(BJ) structures, with a shared spin–orbit shift and, unless the value is vertical, zero-point energy. A member may never have been made. Each ion has the lowest form that any start reached. Other isomers weren't searched for, and may lie lower. The check that follows covers only the members that are marked as within it. On 34 measured adiabatic ionisation energies of main-group molecules (mostly small hydrides, halides and alkyls, and none of Ga, In, Sn or Zn), ωB97M-V is off by a mean of 0.16 eV (1.6%), which passes the limit of 3% that was set beforehand, as do its trends."], "members": [{"member": "AsH2(tBu) (X = H)", "note": "It's within the check.", "ωB97M-V": 8.5, "PBE0-D3(BJ)": 8.4, "r²SCAN-D4": 8.39, "B2GP-PLYP-D3(BJ)": 8.46, "CCSD(T)": 8.58}, {"member": "AsMe2(tBu) (X = Me)", "note": "It's within the check.", "ωB97M-V": 7.65, "PBE0-D3(BJ)": 7.51, "r²SCAN-D4": 7.52, "B2GP-PLYP-D3(BJ)": 7.61, "CCSD(T)": 7.73}, {"member": "As(tBu)Cl2 (X = Cl)", "ωB97M-V": 8.8, "PBE0-D3(BJ)": 8.62, "r²SCAN-D4": 8.53, "B2GP-PLYP-D3(BJ)": 8.77, "CCSD(T)": 8.9}], "agreement": {"margin": 0.05, "all methods": {"on_each_member's_sign": {"agree": 3, "disagree": 0}, "on_each_pair's_order": {"agree": 3, "disagree": 0}}, "PBE0-D3(BJ) against ωB97M-V": {"on_each_member's_sign": {"agree": 3, "disagree": 0}, "on_each_pair's_order": {"agree": 3, "disagree": 0}, "mean_difference": -0.14, "mean_absolute_difference_as_percent_of_the_mean_size": 1.7, "mean_absolute_difference_in_changes_between_members_as_percent_of_their_mean_size": 7.0}, "r²SCAN-D4 against ωB97M-V": {"on_each_member's_sign": {"agree": 3, "disagree": 0}, "on_each_pair's_order": {"agree": 3, "disagree": 0}, "mean_difference": -0.17, "mean_absolute_difference_as_percent_of_the_mean_size": 2.0, "mean_absolute_difference_in_changes_between_members_as_percent_of_their_mean_size": 13.9}, "B2GP-PLYP-D3(BJ) against ωB97M-V": {"on_each_member's_sign": {"agree": 3, "disagree": 0}, "on_each_pair's_order": {"agree": 3, "disagree": 0}, "mean_difference": -0.0367, "mean_absolute_difference_as_percent_of_the_mean_size": 0.4, "mean_absolute_difference_in_changes_between_members_as_percent_of_their_mean_size": 0.9}, "CCSD(T) against ωB97M-V": {"on_each_member's_sign": {"agree": 3, "disagree": 0}, "on_each_pair's_order": {"agree": 3, "disagree": 0}, "mean_difference": 0.0867, "mean_absolute_difference_as_percent_of_the_mean_size": 1.0, "mean_absolute_difference_in_changes_between_members_as_percent_of_their_mean_size": 1.7}}}, {"quantity": "the peak of the total cross section for ionisation by electrons, in Å²", "methods_and_checks": ["The binary-encounter-Bethe (BEB) model, on PySCF's Hartree–Fock orbitals with its threshold moved to DFT's ionisation energy, or on G₀W₀'s levels from ωB97X-D3(BJ). Both have core potentials beyond Ne. On 13 measured peak cross sections of main-group molecules (etchants, CO2 and halides of Si, Ga, Ge and Sn), BEB on Hartree–Fock's levels is off by a mean of 1.54 Å² (20.6%), and it misses the limits that were set beforehand (20% in values, 50% in their differences, and 85% of those with the right sign). On those 13, BEB on G₀W₀'s levels is off by 22.7%, and misses the limits too. On 7 more (alcohols, oxides of nitrogen and C2H2), which are too few to judge, the two are off by 12.5% and 20.6%, or 16.1% and 19.5% with a rough value for SiMe4."], "members": [{"member": "AsH2(tBu) (X = H)", "BEB on Hartree–Fock's levels": 15.2, "BEB on G₀W₀'s levels": 16.8}, {"member": "AsMe2(tBu) (X = Me)", "BEB on Hartree–Fock's levels": 20.5, "BEB on G₀W₀'s levels": 22.9}, {"member": "As(tBu)Cl2 (X = Cl)", "BEB on Hartree–Fock's levels": 19.8, "BEB on G₀W₀'s levels": 22.4}], "agreement": {"BEB on G₀W₀'s levels against BEB on Hartree–Fock's levels": {"on_each_member's_sign": {"agree": 3, "disagree": 0}, "on_each_pair's_order": {"agree": 3, "disagree": 0}, "mean_difference": 2.2, "mean_absolute_difference_as_percent_of_the_mean_size": 11.9, "mean_absolute_difference_in_changes_between_members_as_percent_of_their_mean_size": 18.9}}}, {"quantity": "the mean static electronic polarisability, in Å³", "methods_and_checks": ["ωB97M-V without its VV10 term, in PySCF, with all electrons in x2c-TZVPPall and diffuse functions. The polarisability is the electronic part alone, from the dipole in small static fields. The check that follows covers only the members that are marked as within it. On 16 measured polarisabilities (of hydrides, halides, three metallocenes and OsO4), ωB97M-V is off by a mean of 0.31 Å³ (3.6%), which passes the limit of 6% that was set beforehand, as do its trends."], "members": [{"member": "AsH2(tBu) (X = H)", "ωB97M-V": 12.7}, {"member": "AsMe2(tBu) (X = Me)", "ωB97M-V": 16.3}, {"member": "As(tBu)Cl2 (X = Cl)", "ωB97M-V": 16.3}]}]}